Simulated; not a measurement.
{"formula": "SiC", "space_group": "P3m1", "property": "refractive index and optical absorption", "method": {"name": "r²SCAN by independent particles, moved to HSE06's gap, without excitons, local fields, phonons or spin–orbit coupling", "program": "our DFT code", "known_error": "In our tests on 54 crystals with direct gaps over 1.2 eV, it missed the refractive index measured below the gap by 3% on average, while Abbe numbers were about a quarter too high, and absorption near the edge was often only half the measured."}, "notes": ["The onsets share the error of HSE06's gap. In our tests on 150 semiconductors to which it gave 1 to 4 eV, HSE06 missed the measured gap by 0.3 eV on average, and was up to about 1 eV too narrow in ionic ones.", "The remaining notes are on the crystal's structure and ground state.", "The gap in r²SCAN is typically 20 to 30% too narrow, by our tests."], "caution": "Some of these results are doubtful; see the notes after them.", "structure": {"cell": {"a": 3.079, "c": 52.865}, "sites": [["Si", "1a", 0, 0, 0], ["Si", "1a", 0, 0, 0.0953], ["Si", "1a", 0, 0, 0.238], ["Si", "1a", 0, 0, 0.4285], ["Si", "1a", 0, 0, 0.5238], ["Si", "1a", 0, 0, 0.7142], ["Si", "1a", 0, 0, 0.8095], ["Si", "1b", "1/3", "2/3", 0.0477], ["Si", "1b", "1/3", "2/3", 0.1905], ["Si", "1b", "1/3", "2/3", 0.3333], ["Si", "1b", "1/3", "2/3", 0.4761], ["Si", "1b", "1/3", "2/3", 0.619], ["Si", "1b", "1/3", "2/3", 0.7619], ["Si", "1b", "1/3", "2/3", 0.9048], ["Si", "1c", "2/3", "1/3", 0.1429], ["Si", "1c", "2/3", "1/3", 0.2856], ["Si", "1c", "2/3", "1/3", 0.3809], ["Si", "1c", "2/3", "1/3", 0.5714], ["Si", "1c", "2/3", "1/3", 0.6667], ["Si", "1c", "2/3", "1/3", 0.8571], ["Si", "1c", "2/3", "1/3", 0.9524], ["C", "1a", 0, 0, 0.0357], ["C", "1a", 0, 0, 0.131], ["C", "1a", 0, 0, 0.2738], ["C", "1a", 0, 0, 0.4642], ["C", "1a", 0, 0, 0.5595], ["C", "1a", 0, 0, 0.7499], ["C", "1a", 0, 0, 0.8453], ["C", "1b", "1/3", "2/3", 0.0835], ["C", "1b", "1/3", "2/3", 0.2262], ["C", "1b", "1/3", "2/3", 0.3691], ["C", "1b", "1/3", "2/3", 0.512], ["C", "1b", "1/3", "2/3", 0.6548], ["C", "1b", "1/3", "2/3", 0.7977], ["C", "1b", "1/3", "2/3", 0.9406], ["C", "1c", "2/3", "1/3", 0.1786], ["C", "1c", "2/3", "1/3", 0.3213], ["C", "1c", "2/3", "1/3", 0.4166], ["C", "1c", "2/3", "1/3", 0.6071], ["C", "1c", "2/3", "1/3", 0.7024], ["C", "1c", "2/3", "1/3", 0.8928], ["C", "1c", "2/3", "1/3", 0.9881]], "relaxed_in": "r²SCAN", "starting_structure": "a calculated one from the Materials Project"}, "values": {"refractive_index_at_long_wavelengths": 2.5, "electronic_permittivity": 6.24, "refractive_index_at_589_nm": 2.57, "refractive_index_at_589_nm_by_polarisation": {"across c": 2.56, "along c": 2.59}, "birefringence_at_long_wavelengths": 0.029, "birefringence_at_589_nm": 0.036, "abbe_number": null, "onset_of_direct_absorption_at_1_per_μm_eV": 4.41, "onset_above_band_gap_eV": 1.93, "onset_of_direct_absorption_at_10_per_μm_eV": 5.66, "direct_absorption_at_589_nm_per_μm": 0, "efficiency_of_an_ideal_solar_cell_0.5_μm_thick_by_direct_absorption_percent": 0.0}, "measured": ["Measured on SiC (phase not stated): electronic permittivity 6.7 (approximate).", "Measured on SiC (3C, F-43m): electronic permittivity 6.52 (index squared extrapolated to zero photon energy, refractive index extrapolation).", "Measured on SiC (wurtzite, P63mc): refractive index 2.648 (at 589.5 nm).", "Measured on SiC (carborundum): refractive index 2.654 (at 589 nm, in the basal plane).", "Measured on SiC (6H, P63mc): refractive index 2.68 (at 620 nm, along c, 293 K).", "Measured on SiC (phase not stated): refractive index 2.654 (single crystal, at 589 nm, in the basal plane, 298 K).", "Measured on SiC (phase not stated): refractive index 2.693 (at 589 nm, along c).", "Measured on SiC (phase not stated): refractive index 2.64 (at 632 nm).", "Measured on SiC (hexagonal, P63mc): refractive index 2.65 (at 589 nm, in the basal plane, 298 K).", "Measured on SiC (moissanite, P63mc): size of the birefringence 0.043 (synthetic).", "Measured on SiC (phase not stated): size of the birefringence 0.043 (visible).", "Measured on SiC (α (4H or 6H)): size of the birefringence 0.043 (single crystal, at 589 nm)."], "ground_state": {"method": "r²SCAN", "program": "our DFT code", "energy_above_hull_meV_per_atom": 0, "magnetic_order": "none"}, "notes_on_the_results": {"notes": ["Every transition is moved up by 0.57 eV, which makes the least direct gap 3.70 eV, as in HSE06. The band gap in HSE06 is 2.49 eV, and without phonons nothing is absorbed between the two.", "The transition across r²SCAN's least direct gap, at L, is forbidden or nearly so: its Kane energy 2|p|²/m is under 0.01 eV. The first transition at that point whose mean Kane energy is 1 eV or more lies 1.03 eV higher.", "Direct absorption that is under 1 per μm, but can still matter in a thick piece, begins at the least direct gap of 3.70 eV.", "Some polarisation reaches 1 per μm at 4.35 eV, and at 4.64 eV all of them do, a spread of 0.29 eV. By axis, it is first reached at 4.64 eV across c and 4.35 eV along c.", "Up to 11 eV, the mean ε₂, smoothed, has peaks of 19 at 8.1 eV and 14 at 9.4 eV.", "The mean index rises by 0.0506 from 656 to 486 nm, for an Abbe number of 31.0, which doesn't count, since with phonons the crystal would absorb some of that light across its indirect gap.", "Sunlight (AM1.5G) offers 6.3 mA/cm² above the band gap of 2.49 eV, of which a film 500 nm thick on a mirror, with no reflection at its front, absorbs 0.0 by direct transitions. With only the radiative loss of a perfect absorber with that gap, a film's efficiency would be 0.0%. With so indirect a gap a real film also absorbs with a phonon's help, as silicon does, and could be far more efficient.", "The remaining notes are on the crystal's structure and ground state.", "Another structure of this formula is level with the crystal within the error of its estimate. The estimate rests on a stored DFT result in VASP's r²SCAN, shifted by a fit to the scale of our DFT code's r²SCAN. Only the shift depends on a structure that a learned potential relaxed."]}, "run_times": {"this_property": ["Our DFT code, HSE06 single point with band energies (42 atoms, 64 k-points, bands at 1 k-point): 95 s on 16 vCPUs (AMD EPYC).", "Our DFT code, r²SCAN single point with independent-particle optics, 2 runs (42 atoms, 81 k-points): 13 s (1 k-point for the optics, 60 empty bands) and 7.5 min (104 empty bands) on 16 vCPUs (AMD EPYC).", "Together these used 2.5 vCPU-hours."]}}